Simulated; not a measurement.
{"formula": "NiFe2Cl8", "space_group": "C2/m", "property": "electric field gradients and quadrupole couplings", "method": {"name": "r²SCAN+U+rVV10 (U = 2.4 eV on Ni and 2.5 eV on Fe)", "program": "our DFT code", "known_error": "In our tests on 74 crystals, none a known magnet or with a U, 83 quadrupole couplings lay typically 10% from the measured ones, but small ones can be far off, and in four salts with nearly degenerate d orbitals Fe's Mössbauer splittings were mostly 1.6 to 3 times too large."}, "notes": ["The gradients are for atoms at rest. Vzz is the tensor's principal value of largest size. A coupling is the size of eQVzz/h, for the isotope's tabulated quadrupole moment Q (Stone, IAEA, INDC(NDS)-0833, 2021). A site's number counts its element's sites in the structure's order.", "The gradient at Ni is less sure than the known error says. In our repeats of gradients over 0.3 × 10²¹ V/m² that passed our other checks, our DFT code's and VASP's sizes differed by over a quarter at 17 of 48 sites of Ni and 12 of 44 of Ir, against 4% of all others.", "The gradients are those of the magnetic state, whose order, uneven filling of the orbitals or slight distortion can give a site a gradient or an asymmetry that the structure's symmetry forbids. Where it makes a site's atoms differ, the largest is given. An NQR line leaves out the hyperfine field of that order, which would split it.", "The remaining notes are on the crystal's structure and ground state.", "In our tests on five chlorides and bromides, the gap in r²SCAN with a U was up to 1.5 eV too narrow.", "r²SCAN+U+rVV10 can choose the wrong magnetic order, or give one to a crystal that really has none."], "caution": "The crystal's structure or ground state is in some doubt; see the notes after the results.", "values": {"sites": {"Ni": {"Vzz_1e21_V_per_m2": 1.28, "asymmetry": 0.15, "isotope": "61Ni", "quadrupole_coupling_size_MHz": 5.02, "highest_NQR_line_MHz": 2.52}, "Fe": {"Vzz_1e21_V_per_m2": -4.89, "asymmetry": 0.72}, "Cl1": {"Vzz_1e21_V_per_m2": 12.3, "asymmetry": 0.55, "Vzz_axis": "at 21° to its shortest bond (to Fe)", "isotope": "35Cl", "quadrupole_coupling_size_MHz": 24.2, "highest_NQR_line_MHz": 12.7}, "Cl2": {"Vzz_1e21_V_per_m2": 9.65, "asymmetry": 0.07, "Vzz_axis": "towards a neighbouring Fe", "isotope": "35Cl", "quadrupole_coupling_size_MHz": 19.1, "highest_NQR_line_MHz": 9.54}, "Cl3": {"Vzz_1e21_V_per_m2": -10.6, "asymmetry": 0.28, "Vzz_axis": "at 90° to its shortest bond (to Fe)", "isotope": "35Cl", "quadrupole_coupling_size_MHz": 20.9, "highest_NQR_line_MHz": 10.6}}}, "structure": {"cell": {"a": 12.577, "b": 7.336, "c": 5.904, "beta": 92.79}, "sites": [["Ni", "2a", 0, 0, 0], ["Fe", "4i", 0.1713, 0, 0.6183], ["Cl", "4i", 0.1626, 0, 0.2403], ["Cl", "4i", 0.337, 0, 0.7234], ["Cl", "8j", 0.0799, 0.2289, 0.7688]], "relaxed_in": "r²SCAN+U+rVV10 (U = 2.4 eV on Ni and 2.5 eV on Fe)", "starting_structure": "a calculated one from the Alexandria database"}, "ground_state": {"method": "r²SCAN+U+rVV10", "program": "our DFT code", "energy_above_hull_meV_per_atom": 70, "magnetic_order": "antiferromagnetic"}, "notes_on_the_results": {"notes": ["By Löwdin's projections, Cl1's p orbital along the axis of Vzz holds 1.73 electrons, and the two across it 1.90 each on average; Cl2's p orbital along the axis of Vzz holds 1.72 electrons, and the two across it 1.88 each on average; Cl3's p orbital along the axis of Vzz holds 1.93 electrons, and the two across it 1.78 each on average. These counts move charge from anions to cations, so they compare only between sites with like neighbours, and to about 0.03 electron. In our tests an imbalance of under 0.2 electron followed the gradient poorly.", "The remaining notes are on the crystal's structure and ground state.", "The crystal's relaxation moved far from the starting structure."]}, "run_times": {"this_property": ["Our DFT code, r²SCAN+U+rVV10 single point with electric field gradients (22 atoms, 80 k-points, spin-polarised): 88 s on 16 vCPUs (Intel Xeon).", "Our DFT code, r²SCAN+U+rVV10 single point (22 atoms, 80 k-points, spin-polarised): 2.0 min on 16 vCPUs (Intel Xeon).", "Together these used 55 vCPU-minutes."]}}